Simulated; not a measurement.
{"formula": "Y2MgZr", "space_group": "P4/mmm", "property": "magnetic moments under pressure", "method": {"name": "r²SCAN, from cells of slightly less and more volume with the shape and atoms relaxed, at 0 K", "program": "dft", "known_error": "In our tests of r²SCAN on three strongly magnetic metals, the net moment's fall with pressure was within 12% of the measured one in two of them, but three times too small in YFe₂, and in 29 crystals whose d ln m/d ln V was 1 or more, another meta-GGA found no magnetic order in half, and typically differed by a factor of two in the rest."}, "notes": ["The remaining notes are on the crystal's structure and ground state.", "r²SCAN can give a metal moments that are too large, or that the real one lacks, and can choose the wrong order."], "structure": {"cell": {"a": 3.494, "c": 9.192}, "sites": [["Y", "2g", 0, 0, 0.2533], ["Mg", "1c", 0.5, 0.5, 0], ["Zr", "1d", 0.5, 0.5, 0.5]], "relaxed_in": "r²SCAN", "starting_structure": "a calculated one from the Alexandria database"}, "values": {"log_moment_slope_with_log_volume": 3.33, "hydrostatic_bulk_modulus_GPa": 46.6}, "ground_state": {"method": "r²SCAN", "program": "dft", "energy_above_hull_meV_per_atom": 65, "magnetic_order": "antiferromagnetic"}, "notes_on_the_results": {"notes": ["With 2% less and more volume (steps of 0.02 in ln V), and the shape and atoms relaxed, in the same magnetic order, the pressure changes by +0.96 and −0.90 GPa, which is a bulk modulus of 46.6 GPa. Each 1% of volume changes a by 0.35% and c by 0.29%.", "The integral of the spin density's size, which is 0.29 μB per atom, changes by −6.73% when squeezed and by +6.58% when stretched, so d ln m/d ln V is 3.33."]}, "run_times": {"this_property": ["r²SCAN relaxation in a fixed cell, 5 runs (8 atoms, 384 k-points, spin-polarised): from 16 s (1 step) to 27 s (3 steps) on 16 vCPUs (AMD EPYC), summing to 1.7 min."]}}